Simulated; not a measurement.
{"formula": "SrCuTaS4", "space_group": "P2_1/m", "property": "vacancy", "of": {"defect": "Cu vacancy", "charge": 0}, "method": {"name": "r²SCAN+rVV10 supercell, relaxed in a fixed cell", "program": "dft", "known_error": "In 25 pure metals the vacancy's energy was 0.3 eV from the measured one on average and up to 1.1 eV off, and five vacancies other than O's in compounds with a gap were 0.2 to 1.1 eV too low; no alloy or metallic compound was checked, and of magnetic compounds only two oxides, whose O vacancies were 0.3 and 0.9 eV too high."}, "notes": ["Only the neutral defect was calculated, though in a crystal with a gap a charged one may cost less.", "The values leave out spin–orbit coupling.", "The remaining notes are on the crystal's structure and ground state.", "r²SCAN+rVV10 puts Cu's and Ag's filled d levels too high, so such a compound's gap is typically 0.6 to 1.1 eV too narrow, and can close."], "values": {"formation_energy_with_its_atom_put_in_its_element_eV": null, "element_as": null, "change_of_net_moment_muB": null}, "structure": {"cell": {"a": 5.682, "b": 7.841, "c": 7.777, "beta": 100.26}, "sites": [["Sr", "2e", 0.1874, 0.25, 0.1058], ["Cu", "2e", 0.3026, 0.25, 0.6957], ["Ta", "2e", 0.7929, 0.25, 0.6958], ["S", "2e", 0.495, 0.25, 0.4595], ["S", "2e", 0.6158, 0.25, 0.937], ["S", "4f", 0.0515, 0.024, 0.7311]], "relaxed_in": "r²SCAN+rVV10", "starting_structure": "a calculated one from the Alexandria database"}, "ground_state": {"method": "r²SCAN+rVV10", "program": "dft", "energy_above_hull_meV_per_atom": 105, "magnetic_order": "none"}, "notes_on_the_results": {"notes": ["Its energy isn't settled. Of the 61 atoms over 5.2 Å away, it moves 12 by more than the 0.5 Å that is allowed. The largest such move is S's 0.84 Å, so the supercell may be too small for it, or the crystal unstable. The crystal itself has a lower form, into which the defect lets it relax. With the atom put back, the supercell of 84 atoms relaxes to 3 meV per atom under the crystal, or 0.25 eV in all. There S has moved furthest, by 0.78 Å, and to within 0.1 Å the space group is Cm. In a supercell of 84 atoms that repeats every 13.0 Å, the calculation gave 1.40 eV for the vacancy, against fcc Cu (space group Fm-3m). That is after 0.05 eV was taken off, by an estimate, for electrons or holes that crowd the bands. The vacancy is set against the supercell relaxed without it, which lies 0.25 eV under the undistorted crystal. A lone vacancy's energy in this crystal may be very different, so nothing here counts as a value. A learned potential (PET-OMat) finds the crystal itself ready to distort, as DFT does, so DFT started from the undistorted crystal. Other minima weren't looked for, and one may be lower."]}, "run_times": {"this_property": ["The learned potential PET-OMat, relaxations of a supercell with a vacancy (83 atoms, 1 defect position): 2.1 min on 16 vCPUs (AMD EPYC).", "r²SCAN+rVV10 relaxation in a fixed cell, 2 runs (4 k-points): 44 s (84 atoms, 5 steps) and 2.3 min (83 atoms, 8 steps) on 16 vCPUs.", "r²SCAN+rVV10 single point, 4 runs: from 41 s (83 atoms, 4 k-points, spin-polarised) to 61 s (84 atoms, 2×2×2 k-mesh) on 16 vCPUs, summing to 3.5 min.", "r²SCAN+rVV10 single point, 2 runs (14 atoms): 10 s (48 k-points) and 13 s (24 k-points) on 4 vCPUs.", "Together these used 2.3 vCPU-hours.", "Its runs, timed or not, include those on the perfect crystal, but not any shared ones behind its element's energy."]}}